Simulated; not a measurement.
{"formula": "Mn3FeAs2", "space_group": "Ibam", "property": "Bader charges", "method": {"name": "r²SCAN, with Bader's analysis of the density", "program": "our DFT code", "known_error": "In our tests on over 100 crystals, our DFT code's and VASP's mean charges of an element differed by 0.01 e in the median, and by about 0.3 e at most, in perchlorates, where our DFT code's match a calculation with all the electrons."}, "notes": ["Sites are numbered by element in the order of the structure's list, and are given only where an element's atoms differ by 0.05 e or more.", "A Bader charge is not an oxidation state: in a salt it's usually smaller, and in an alloy it also counts how the atoms share the space.", "Our own script averages the atoms' charges, and gives any maximum of the density on a bond between two like atoms of a non-metal or metalloid to those atoms.", "Electrons between the atoms, as in an electride, count as an atom's unless the density has a maximum there.", "The remaining notes are on the crystal's structure and ground state.", "r²SCAN puts the magnetic metals Cr, Fe and Co too low in energy beside many of their compounds, so one that has been made can seem unstable, most of all where that element is among its competing phases.", "r²SCAN can give a metal moments that are too large, or that the real one lacks, and can choose the wrong order.", "r²SCAN's large moments on Mn made several metals' volumes over 5% too large in our tests."], "structure": {"cell": {"a": 5.33, "b": 12.716, "c": 5.331}, "sites": [["Mn", "4a", 0, 0, 0.25], ["Mn", "8j", 0.2526, 0.3341, 0], ["Fe", "4b", 0.5, 0, 0.25], ["As", "8j", 0.2562, 0.1343, 0]], "relaxed_in": "r²SCAN", "starting_structure": "a calculated one from the Alexandria database"}, "values": {"mean_charges_e": {"Mn": 0.72, "Fe": 0.25, "As": -1.21}, "charges_of_unlike_sites_e": {"Mn1": 0.48, "Mn2": 0.84}, "mean_basin_volumes_Å3": {"Mn": 12.0, "Fe": 11.9, "As": 21.2}}, "ground_state": {"method": "r²SCAN", "program": "our DFT code", "energy_above_hull_meV_per_atom": 16, "magnetic_order": "antiferromagnetic"}, "run_times": {"this_property": ["Our DFT code, r²SCAN single point with Bader charges (24 atoms, 252 k-points, spin-polarised): 72 s on 16 vCPUs (Intel Xeon)."]}}